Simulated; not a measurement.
{"formula": "PbS", "space_group": "Pnma", "property": "quasiparticle band gap", "method": {"name": "G₀W₀ from r²SCAN, without phonons or spin–orbit coupling, but for the values that name the coupling", "program": "dft", "known_error": "In our tests on nine simple compounds of Tl, Pb or Bi, G₀W₀ from r²SCAN was 0.3 eV too wide on average with spin–orbit coupling."}, "notes": ["For the gap with spin–orbit coupling, each band edge is moved as the coupling moves it in r²SCAN.", "The DFT code gives the quasiparticle levels, and our own scripts extrapolate them in plane waves and k-points and interpolate them onto a denser mesh of k-points.", "Coordinates of k are in the reciprocal axes of the conventional cell."], "caution": "The crystal's structure or ground state is in some doubt; see the notes after the results.", "values": {"band_gap_eV": 1.8, "gap_type": "indirect, but nearly direct", "valence_top_at": "near k = (0, 0, 0.4)", "conduction_bottom_at": "near k = (0, 0.39, 0)", "least_direct_gap_eV": 1.85, "least_direct_gap_at": "near k = (0, 0, 0.41)", "numerical_error_eV": 0.06, "quasiparticle_weight_at_valence_top": 0.76, "quasiparticle_weight_at_conduction_bottom": 0.8, "gap_between_the_same_states_in_r²SCAN_eV": 1.47, "gap_between_the_same_states_with_bare_exchange_eV": 6.0, "band_gap_with_spin_orbit_eV": 1.41, "gap_type_with_spin_orbit": "direct, or nearly so", "conduction_bottom_with_spin_orbit_at": "near k = (0, 0, 0.4)", "least_direct_gap_with_spin_orbit_eV": 1.41}, "measured": ["Measured on PbS (Fm-3m): band gap 0.41 eV (bulk).", "Measured on PbS (phase not stated): band gap 0.41 eV (bulk crystal).", "Measured on PbS (phase not stated): band gap 0.41 eV (direct, bulk).", "Measured on PbS (rocksalt, Fm-3m): smallest direct gap 0.41 eV (300 K).", "Measured on PbS (rocksalt, Fm-3m): smallest direct gap 0.41 eV (300 K, direct)."], "structure": {"cell": {"a": 11.773, "b": 4.202, "c": 4.236}, "sites": [["Pb", "4c", 0.1254, 0.25, 0.137], ["S", "4c", 0.3566, 0.25, 0.0793]], "relaxed_in": "r²SCAN+rVV10", "starting_structure": "a calculated one from the Materials Project"}, "ground_state": {"method": "r²SCAN+rVV10", "program": "dft", "energy_above_hull_meV_per_atom": 14, "band_gap_eV": 1.43, "band_gap_with_spin_orbit_eV": 1.04, "magnetic_order": "none"}, "notes_on_the_results": {"notes": ["G₀W₀ starts from r²SCAN without rVV10, whose gap on this structure is 1.47 eV.", "Other k-points, in another valley or along a flat band, lie so near an edge in energy that whether the gap is direct is too close to tell. Taken at face value, the conduction band is 0.05 eV higher at a point near k = (0, 0, 0.42) than at a point near k = (0, 0.39, 0).", "On 288 k-points, with the screening and the empty bands cut off at 100 eV, G₀W₀'s gap is an unconverged 1.64 eV. Extrapolating the mesh, from 72 and 288 points, changes that by 0.00 eV. Extrapolating the basis, by runs with harder PAW files and cutoffs of up to 260 eV on a coarser mesh, and by a remainder that is fitted to higher cutoffs in small cells, changes it by +0.16 eV. An edge lies between the mesh's points, where the correction is interpolated. The numerical error is about ±0.06 eV, mostly from the basis.", "The remaining notes are on the crystal's structure and ground state.", "Started from a learned potential's guess instead, DFT relaxes the crystal into another form, with space group Fm-3m and 26.22 Å³ per atom, which is 14 meV per atom lower.", "The crystal lies 14 meV per atom above another structure of this formula, a measured one (COD 9013402) in space group Fm-3m."]}, "run_times": {"this_property": ["G₀W₀@r²SCAN quasiparticle energies with their ground state, 4 runs (8 atoms): from 13 s (4 k-points, 516 bands, 100 eV screening cutoff) to 54 s (36 k-points, 516 bands, 100 eV screening cutoff) on 4 vCPUs (AMD EPYC), summing to 2.0 min.", "G₀W₀@r²SCAN quasiparticle energies with their ground state, 2 runs (8 atoms): 30 s (72 k-points, 516 bands, 100 eV screening cutoff) and 32 s (4 k-points, 2,051 bands, 260 eV screening cutoff) on 16 vCPUs (AMD EPYC).", "G₀W₀@r²SCAN quasiparticle energies with their ground state (8 atoms, 288 k-points, 516 bands, 100 eV screening cutoff): 5.2 min on 60 vCPUs (Intel Xeon).", "r²SCAN+rVV10 single point with band energies, 3 runs (8 atoms, 50 k-points): from 9 s (bands at 24 k-points) to 15 s (bands at 49 k-points) on 4 vCPUs (AMD EPYC), summing to 33 s.", "r²SCAN single point, 2 runs (8 atoms): 7 s (50 k-points) and 10 s (196 k-points) on 4 vCPUs (AMD EPYC).", "r²SCAN single point with band energies, 3 runs (8 atoms, 50 k-points): from 8 s (bands at 20 k-points) to 15 s (bands at 91 k-points) on 4 vCPUs (AMD EPYC), summing to 31 s.", "r²SCAN+SOC single point with band energies (8 atoms, 50 k-points, with a search for the band edges over many further k-points): 10 s on 16 vCPUs (AMD EPYC).", "Together these used 5.7 vCPU-hours."]}}